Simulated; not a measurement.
{"step": "CH4* → CH3* + H*", "covered_by": "CH3*, 9 in the cell, or 8.2 a nm²", "face": "Ir(211)", "about": "Part of a network of reactions for the thermal atomic layer deposition of Ir on itself. The slab was cut from the crystal at rev-vdW-DF2's lattice (a = 3.859 Å), and is 8.5 Å thick, with its lowest 50% of atoms held. It has (111) terraces three atoms wide, between (100) steps. In rev-vdW-DF2's tests of this slab with Cl, CO and an adatom, a finer k-mesh than the energies' moved an energy of adsorption by up to 0.008 eV (0.4%), a wider cell (where the site was the same) by 0.009 eV (0.5%), and more held layers by 0.02 eV (1.2%), where the percentages are of those energies' mean size.", "method": "Plane-wave PAW DFT in our DFT code. rev-vdW-DF2 made the structures and vibrations, from starts that learned potentials proposed, and r²SCAN+rVV10, optB88-vdW and RPBE are single points on those structures. optB88-vdW is close kin to rev-vdW-DF2, so their agreement shows little. RPBE has no dispersion, so it binds large fragments too weakly, to the slab and to each other. A star marks what is adsorbed. Energies are electronic, with no zero-point energy unless they say so. PET-MAD ran with D3 dispersion. The slab is Ir72, with its lowest 36 atoms held, in a cell of 1.09 nm² by 27.5 Å, with a dipole correction. Its k-mesh is 2×2 shifted for structures and 3×3 shifted for energies, which are extrapolated from a Gaussian smearing of 0.2 eV. Each energy had a search for lower electronic states. rev-vdW-DF2's also tested for a magnet, and the other methods have spin only where it found one. In a bond or a structure the slab's atoms are marked (s) and the layer's (l), and z is from the slab's highest atom under the layer alone. Atoms count as bonded within 1.22 times the sum of their covalent radii plus 0.1 Å, and hollows of different stacking aren't told apart. Wavenumbers are with the slab held still, so by the reduced mass the stretch of a bond to one of its atoms is too low, by up to about half where that atom is much the lighter. The layer is held still too, so the stretch of a heavy atom's bond to one of its light atoms can be several times too low. The layer's copies are spectators, and whatever the equation names is added to them. Every structure has that same count, which stay whole on the slab but are arranged anew, and its energy is taken against the layer alone, as its own search arranged it, which needn't be the lowest way. What is added can squeeze the spectators into the rest of a small cell, which can cost more than on a wide face at this coverage. Only a metal atom that is added, bare or in a complex, may bond to spectators, and not if one of its ligands is their like. Any other bond to one counts as another species, and so as another step. Whether such a layer would form, or last at a process's temperature, isn't tested here. Each reactant and product is at its lowest found, in a cell of its own with the whole layer.", "the_layer_alone_in_rev-vdW-DF2": {"copies_by_their_bonds": {"C to 1 Ir": 9}}, "search": "The learned potential PET-MAD began 18 scans and 40 guesses with the bonds half made, tried tops in 112 further arrangements of the spectators, and refined the lowest. DFT tried 3 of its lowest paths, and a lower one may exist. Moves between sites, of the spectators too, are taken to be faster than the step.", "known_errors": ["Against 15 barriers of small molecules on Ru, Rh, Ir and NiAl, derived from measurements (three are those of functionals that match molecular beams, one of them RPBE), the mean absolute error was 0.41 eV (46% of the mean size) in rev-vdW-DF2, 0.50 (55%) in r²SCAN+rVV10, 0.35 (39%) in optB88-vdW and 0.16 (18%) in RPBE. On average rev-vdW-DF2 put the 7 from the gas 0.56 eV (77%) too low, the 5 splittings on the surface 0.29 eV (31%) too low and the 3 recombinations 0.28 eV (22%) too high. In rev-vdW-DF2, 29 differences between them of over 0.2 eV (0.87 on average) were 58% off, and 86% had the right sign. So rev-vdW-DF2 missed our pass mark (0.2 eV and 25%, with differences under 50% off and 85% right in sign). RPBE met it. Trends between faces are barely tested. No measured case had a halogen, a precursor or a large ligand, or was on Mo or a silicide.", "That check is of clean faces. Among spectators only two values were checked, water's binding among O on Ru and CO's barrier to burning among O on Rh (with 0.44 of a layer, against the measured 0.5), and the mean absolute error was 0.18 eV (20% of the mean size) in rev-vdW-DF2, 0.33 (37%) in r²SCAN+rVV10, 0.18 (21%) in optB88-vdW and 0.27 (30%) in RPBE. These are too few for a pass.", "A lower arrangement may exist. A fragment that is no step's reactant has seldom had such a start.", "Of 161 random states and tops on covered faces, a search twice as long from another seed found one lower by over 0.1 eV for 29 (18%), by 1.12 eV at most, and only a higher one for 25. It found one for 1 of the 2 that had none.", "In 14 random cases with no spin in the narrower cells, VASP's r²SCAN+rVV10 gave the saddles' heights over their two ends within 0.008 eV of this program's on average (1.0% of their mean size), and 0.04 eV at worst."], "outcome": "The top is a saddle that was converged on DFT's forces, with a negative curvature along its mode. DFT relaxations from its two sides gave the structures before and after it. Those could stop at 0.05 eV/Å, so either may be a shelf and no true minimum.", "top_above_the_reactants_eV": {"covered": {"rev-vdW-DF2": 1.31, "r²SCAN+rVV10": 1.19, "optB88-vdW": 1.45, "RPBE": 2.1, "range": "0.91 eV, 60% of their mean size (0.26 eV without RPBE)"}, "clean": {"rev-vdW-DF2": 0.23, "r²SCAN+rVV10": 0.22, "optB88-vdW": 0.3, "RPBE": 0.31}}, "top_above_the_free_molecule_eV": {"covered": {"rev-vdW-DF2": 1.17, "r²SCAN+rVV10": 1.04, "optB88-vdW": 1.26, "RPBE": 2.17, "range": "1.13 eV, 80% of their mean size (0.22 eV without RPBE)", "signs": "agree"}, "clean": {"rev-vdW-DF2": 0.01, "r²SCAN+rVV10": -0.14, "optB88-vdW": 0.08, "RPBE": 0.48}}, "top_above_the_products_eV": {"covered": {"rev-vdW-DF2": 0.59, "r²SCAN+rVV10": 0.64, "optB88-vdW": 0.59, "RPBE": 0.49, "range": "0.15 eV, 26% of their mean size (0.05 eV without RPBE)"}, "clean": {"rev-vdW-DF2": 1.03, "r²SCAN+rVV10": 1.16, "optB88-vdW": 0.98, "RPBE": 0.93}}, "reaction_energy_eV": {"covered": {"rev-vdW-DF2": 0.73, "r²SCAN+rVV10": 0.55, "optB88-vdW": 0.86, "RPBE": 1.62, "range": "1.07 eV, 114% of their mean size (0.31 eV without RPBE)", "signs": "agree"}, "clean": {"rev-vdW-DF2": -0.8, "r²SCAN+rVV10": -0.94, "optB88-vdW": -0.68, "RPBE": -0.62}}, "rise_of_the_top_from_the_clean_face_eV": {"rev-vdW-DF2": 1.16, "r²SCAN+rVV10": 1.18, "optB88-vdW": 1.18, "RPBE": 1.69, "range": "0.53 eV, 41% of their mean size (0.02 eV without RPBE)", "signs": "agree"}, "rates": {"about": "By transition-state theory, at kT/h over the highest in free energy of the top and the two sides, with no tunnelling, diffusion or count of equivalent paths. Where two fragments meet, a constant is per site, and is to be multiplied by both coverages. The adsorbate's atoms vibrate harmonically on a rigid slab, with imaginary modes and those under 50 cm⁻¹ raised to that, which understates the entropy of what is loosely bound. They leave out the layer's own vibrations and the entropy of its arrangements.", "°C": [200, 300, 400], "forward": {"rev-vdW-DF2_zero_point_change_to_the_top_eV": -0.08, "rev-vdW-DF2_prefactor_over_the_top_at_300_°C_per_s": "3.9e+09", "log10_rate_constant_per_s": {"rev-vdW-DF2": [-3.5, -1.2, 0.3], "r²SCAN+rVV10": [-2.2, -0.2, 1.2], "optB88-vdW": [-5.0, -2.5, -0.8], "RPBE": [-11.9, -8.2, -5.6], "range": [9.7, 8.0, 6.8], "range_without_RPBE": [2.8, 2.3, 2.0]}}, "backward": {"rev-vdW-DF2_zero_point_change_to_the_top_eV": -0.03, "rev-vdW-DF2_prefactor_over_the_top_at_300_°C_per_s": "1.2e+13", "log10_rate_constant_per_s": {"rev-vdW-DF2": [7.1, 8.2, 9.0], "r²SCAN+rVV10": [6.5, 7.7, 8.5], "optB88-vdW": [7.0, 8.1, 8.9], "RPBE": [8.1, 9.0, 9.7], "range": [1.6, 1.3, 1.2], "range_without_RPBE": [0.6, 0.5, 0.5]}}, "from_the_gas": {"about": "Of an ideal gas that is trapped at every collision, and then either leaves or takes this step, on 15 sites a nm². It assumes a free way to where the path begins, which may be a ready hole in the layer, so the real chance may be orders of magnitude lower.", "collisions_per_site_and_s_at_10_Pa": [20000.0, 18000.0, 17000.0], "log10_chance_per_collision_if_the_way_in_is_free": {"rev-vdW-DF2": [-14.8, -12.6, -11.1], "r²SCAN+rVV10": [-13.4, -11.5, -10.1], "optB88-vdW": [-15.7, -13.4, -11.7], "RPBE": [-25.4, -21.4, -18.5], "range": [12.0, 9.9, 8.4], "range_without_RPBE": [2.3, 1.9, 1.6]}}}, "in_rev-vdW-DF2": {"apart": {"CH4*": "it lies clear of the slab", "CH3*": "C to 1 Ir", "H*": "H to 2 Ir"}, "along_the_path": {"before": {"eV_against_the_top_on_the_structures_mesh": -1.02, "parting_C1–H3_Å": 1.1, "bonded": "it lies clear of the slab"}, "top": {"eV_against_the_top_on_the_structures_mesh": 0.0, "parting_C1–H3_Å": 1.43, "bonded": "C to 1 Ir; H to 1 Ir"}, "after": {"eV_against_the_top_on_the_structures_mesh": -0.37, "parting_C1–H3_Å": 2.23, "bonded": "C to 1 Ir; H to 2 Ir"}}, "at_the_top": {"bonds_to_the_slab_Å": {"C1–Ir(s)": [2.26], "H3–Ir(s)": [1.72]}, "own_bonds_Å": {"C1–H2": 1.09, "C1–H4": 1.09, "C1–H5": 1.1}, "bader_charge_e": -0.0, "bader_charges_e": {"C1": -0.17, "H2": 0.05, "H3": 0.04, "H4": 0.04, "H5": 0.04}, "work_function_eV": {"the_layer_alone": 4.86, "with_it": 4.68}, "wavenumbers_cm-1": "787i 181 273 290 422 451 844 859 1191 1367 1399 1708 2958 3038 3119", "to_the_nearest_spectators_Å": ["H2–H(l) 1.92", "H4–H(l) 2.03", "H5–H(l) 2.25"], "structure_Å": "C1 0.00 0.00 2.15; H2 1.09 0.02 2.19; H3 -0.82 0.56 1.12; H4 -0.43 -0.87 2.65; H5 -0.36 0.90 2.66; Ir(s) -0.23 -0.58 -0.03; H(l) 2.74 0.48 1.32; H(l) 0.94 -2.37 2.52; H(l) 0.10 2.64 1.31"}}, "run_times": ["a search for a fragment's layers with the learned potential PET-MAD (136 atoms): 8,563 s on 16 vCPUs (AMD EPYC).", "anneals by molecular dynamics, and relaxations with a learned potential, and not DFT (108 atoms): 134 s on one shared H100.", "relaxations with a learned potential, and not DFT (108 atoms): 1 s on one shared H100.", "rev-vdW-DF2 relaxation of a slab in our DFT code, 4 runs (108 atoms): 175 to 249 s each on 16 vCPUs (AMD EPYC).", "rev-vdW-DF2 single point on a slab in our DFT code, with a search for lower electronic states, 4 runs (108 to 113 atoms): 54 to 383 s each on 16 vCPUs (AMD EPYC).", "a search for a fragment's poses with the learned potential PET-MAD (77 atoms): 119 s on 16 vCPUs (AMD EPYC).", "a search for a step's saddles with the learned potential PET-MAD, 2 runs (77 to 113 atoms): 794 to 2,593 s each on 16 vCPUs (AMD EPYC, Intel Xeon).", "a search for a fragment's poses among spectators with the learned potential PET-MAD (113 atoms): 686 s on 16 vCPUs (Intel Xeon).", "rev-vdW-DF2 search for a saddle and its ends in our DFT code, with the learned potential PET-MAD choosing the steps (113 atoms): 1,605 s on 16 vCPUs (Intel Xeon).", "r²SCAN+rVV10 single point on a slab in our DFT code, with a search for lower electronic states, 2 runs (108 to 113 atoms): 223 to 657 s each on 16 vCPUs (Intel Xeon).", "optB88-vdW single point on a slab in our DFT code, with a search for lower electronic states, 2 runs (108 to 113 atoms): 64 to 75 s each on 16 vCPUs (AMD EPYC).", "RPBE single point on a slab in our DFT code, with a search for lower electronic states, 2 runs (108 to 113 atoms): 101 to 123 s each on 16 vCPUs (AMD EPYC, Intel Xeon).", "rev-vdW-DF2 force constants of an adsorbate by finite differences in our DFT code (113 atoms): 702 s on 16 vCPUs (AMD EPYC)."]}